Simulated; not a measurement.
{"formula": "Ti2Co2Ag", "space_group": "P4/mbm", "property": "optical response and colour of a metal", "method": {"name": "r²SCAN", "program": "dft", "known_error": "In our tests on 21 metals, its reflectance near 633 nm missed the measured one by 4 percentage points in the median, but by 19 to 28 in copper, TiN and AuAl₂, and in an earlier test by 38 in VN."}, "notes": ["The spectrum is that of independent particles, without local fields or spin–orbit coupling. The free electrons' damping isn't calculated, but taken as 0.1 eV. The transitions between bands are smeared by 0.1 eV, and their lifetimes, which would smooth peaks and dips, are left out.", "A reflectance is a flat surface's at normal incidence, and the colour is that of its mirror reflection in daylight. They and ε are means over polarisations. The film is free-standing and has that mean ε, and the sunlight is AM1.5G. The sphere is far smaller than the wavelength, and a value for a range is a mean over photon energy. The dip is the lowest clear local minimum from 390 to 750 nm, and its place is only rough.", "r²SCAN puts the filled d bands of Ag too high, so any transitions from them begin too low, in a true metal by some tenths of an eV. These are the figures of the magnetic order that is given, and can change much with that order. The plasma energy and colour can be far off if the moments are false.", "The lowest plasmon is taken as the first energy at which ε₁ rises through zero with an ε₂ under 2, or under 5 if that zero is sharp. The strongest peak of energy loss can lie far higher. Over 8 eV ε₁ often grazes zero, so the plasmon can be many eV wide, and another zero could have counted. Its energy hasn't been tested against measurement.", "The remaining notes are on the crystal's structure and ground state.", "r²SCAN puts the magnetic metals Cr, Fe and Co too low in energy beside many of their compounds, so one that has been made can seem unstable, most of all where that element is among its competing phases."], "caution": "The crystal's structure or ground state is in some doubt; see the notes after the results.", "values": {"unscreened_plasma_energy_of_free_electrons_eV": 2.69, "least_unscreened_plasma_energy_over_polarisations_eV": 2.55, "polarisation_of_plasmon_and_onset": "along c", "lowest_plasmon_eV": 12.09, "interband_onset_eV": null, "reflectance_percent": {"450 nm": 54, "550 nm": 54, "633 nm": 51, "650 nm": 52}, "permittivity_at_633_nm": {"ε1": 6.6, "ε2": 23}, "dip_in_reflectance": {"wavelength_nm": 610, "reflectance_percent": 51}, "interband_ε2": {"0.5 eV": 83, "0.75 eV": 55, "1 eV": 36, "1.25 eV": 30, "1.5 eV": 29, "2 eV": 23, "3 eV": 23, "5 eV": 6.7}, "colour_CIELAB": {"L*": 78, "a*": -3, "b*": -1, "C*": 3}, "sunlight_absorbed_by_an_opaque_piece_percent": 42, "daylight_through_a_10_nm_film_percent": 18, "width_of_hyperbolic_range_eV": 0.0, "absorption_of_a_small_sphere_in_water_um2_per_um3": {"400 to 700 nm": 10, "700 to 1350 nm": 4.7}, "mean_interband_ε2_from_800_to_2500_nm": 43}, "structure": {"cell": {"a": 6.944, "c": 2.876}, "sites": [["Ti", "4g", 0.1593, 0.6593, 0], ["Co", "4h", 0.3658, 0.8658, 0.5], ["Ag", "2b", 0, 0, 0.5]], "relaxed_in": "r²SCAN", "starting_structure": "a calculated one from the Alexandria database"}, "ground_state": {"method": "r²SCAN", "program": "dft", "energy_above_hull_meV_per_atom": 194, "magnetic_order": "antiferromagnetic"}, "notes_on_the_results": {"notes": ["The free electrons' plasma energy is 2.69 eV (2.6 across c and 3.0 along c). The plasmon is given for light polarised along c, where the crystal conducts best. That polarisation's ε₁ first rises through zero at 0.68 eV, but with an ε₂ of 53 that is too damped to count as a plasmon. The lowest zero that is sharp, or has little loss, is the plasmon at 12.09 eV.", "For light polarised along c, the ε₂ of the transitions between bands is already over 1 at 0.3 eV, the lowest energy that is looked at, so no onset is given. A clear window, in which it stays under 1 just above the plasmon, is looked for only where the plasmon lies under 5 eV.", "At 633 nm, depending on the polarisation, it reflects 48% across c and 58% along c, a contrast of 10 points.", "The absorption of a small sphere of it in water has no strong, clear peak between 0.5 and 5 eV, but rises to 68 μm² per μm³ by 5 eV. The sphere's plasmon needs ε₁ near −3.5 and a small ε₂.", "From 0.68 eV to 1.17 eV, ε₁ is negative for one polarisation and positive for another, and that is the widest of several such stretches. But to count as hyperbolic it has to be larger in size than ε₂ in both, and no such range is 0.05 eV wide. Within that stretch it comes nearest at 0.98 eV, where ε is −7.3 + 38i across c and 7.2 + 38i along c.", "The remaining notes are on the crystal's structure and ground state.", "DFT often gives a metal weak moments that the real one lacks, so this one's may not be real."]}, "run_times": {"this_property": ["r²SCAN single point with independent-particle optics (10 atoms, 600 k-points, 300-point k-mesh for the optics, 162 bands, k·p interpolation between the k-points, spin-polarised): 1.7 min on 16 vCPUs (Intel Xeon)."]}}